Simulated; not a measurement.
{"subject": "A step of wet etching: the Si–O bond of Si(OH)₂(O⁻)–OSiH₃, attacked in water by OH⁻, with 3 further water molecules", "context": "The cluster is a free molecule that stands for one site of SiO₂ in an alkali, with no lattice to hold it. The etchant is met in TMAH, KOH and ammonia baths. Clusters and etchants are crossed systematically, so this needn't be a workable etch, and one step's rate isn't a film's etch rate.", "cluster_smiles": "[O-][Si:1](O)(O)[O:2][SiH3]", "etchant_smiles": "[OH-:3]", "numbered_atoms": "1 is the centre, 2 leaves it, and 3 or an atom like it attacks. Protons on N, O, S and halogens are free to move, so the names are of the starting forms.", "total_charge": -2, "method": {"search": "A learned potential (OrbMol-v2), with a correction for the solvent that we fitted to DFT, searched at random for the complexes, intermediates and saddles, with protons passing directly or by way of the other molecules. It kept only paths on which the named etchant breaks the named bond, though a water may bind the centre too, and which leave the cluster's other bonds whole. So an attack by another of the molecules, on another bond or on a capping group may be faster. Most of that search ran on a quicker network that we taught to copy the potential, which then refined the lowest. All structures are closed shells, so no path by way of radicals, or of the solid's own electrons and holes, was searched.", "structures_and_vibrations": "B3LYP-D4 in PySCF, in a C-PCM continuum of water with SMD's radii (but at least 2 Å for metals), then converged the lowest candidates, followed each saddle downhill to both its ends by relaxations in short steps, and gave the vibrations, by differences of its forces. Its basis is def2-SVP on H to F, and def2-TZVP on heavier atoms without the main groups' f functions, with diffuse functions on N, chalcogens and halogens. Every structure, vibration and energy here is from DFT or beyond. ", "energies": "Final energies are single points by PySCF, in the def2-TZVPD basis with density fitting, in SMD's continuum of water at 25 °C, with SMD18's radii for Br and I and at least 2 Å for each metal. Elements past Kr have def2's scalar-relativistic core potentials, and there is no other relativity, no spin–orbit coupling and no counterpoise correction. The second continuum is C-PCM, with 1.2 times the van der Waals radii (1.32 Å for H, and at least 2.4 Å for metals) and no surface tensions. The values in a vacuum are on the same structures. There most ions with two or more negative charges don't bind their last electrons, which only the basis holds in. CCSD(T) is a composite estimate of its basis limit in a vacuum, with ωB97M-V's solvation energy added: Hartree–Fock in quadruple zeta, MP2's correlation extrapolated from triple and quadruple zeta (both by PySCF), and Psi4's DLPNO-CCSD(T) less its local MP2 in triple zeta, with its normal cut-offs, but for a tight one on pairs and looser ones on triples. The bases are jun-cc-pV(n+d)Z for H, B to F and Al to Cl, cc-pwCVnZ for the d block, and aug-cc-pwCVnZ less its highest diffuse shell for the heavier p block, with core potentials from Cu on. The d block's outer cores and the heavier p block's d shells are correlated, and other cores are frozen. On 14 small reactions of ours, the local approximation was 0.014 eV (0.6% of their mean size) from canonical CCSD(T) on average, and at most 0.04 eV (3%), and bound every complex a little too weakly.", "charges_and_bond_orders": "Charges, Wiberg's bond orders (both in intrinsic atomic orbitals) and frontier levels are ωB97M-V's in SMD. Atoms are numbered by their lines in that point's own structure, and angles are in degrees.", "free_energies": "A free energy adds to each method's energy the zero-point and thermal terms of a rigid rotor and harmonic oscillator, with Grimme's free-rotor entropy for soft modes, at 1 mol/L. Each state is the lowest arrangement that was found for it, with no symmetry number or entropy of conformers, so values are for one bond. Changes of conformer and of hydrogen bonds, the moves of protons away from an intermediate's centre or within the reactants' and products' complexes, and a metal's uptake of water are all taken to be fast.", "barriers_and_rates": "The barrier is the largest rise in free energy along the path, from the separate reactants, their complex, or any intermediate that is reached before that rise's top. B3LYP-D4, with estimated thermal terms, judges which minima off the path are so reached. But where such a minimum seemed deep enough to raise the barrier, and its way in lay within about 30 kJ/mol of that top, ωB97M-V at 25 °C settles it for all methods. Every method's barrier is along the path that is lowest by ωB97M-V, which needn't be its own lowest. Rates are Eyring's, with no tunnelling or recrossing. The continuum is that of pure water at 25 °C at every temperature, which is a rough stand-in for a hot or concentrated bath, and its own entropy is counted in the energy. Bringing molecules together costs a gas's entropy here, so a barrier from the separate reactants probably grows too fast with temperature, by roughly 15 kJ/mol in 100 K, and these rates give no reliable activation energy."}, "known_errors": "These calculations missed their check against measurements, in every method. On 31 measured rates of molecules in water, ωB97M-V's barriers are 13 kJ/mol (17%) off on average, which is over a hundredfold in rate. It orders 49 of 53 clearly different pairs of molecules' rates rightly, but its differences are about as far off as the measured ones are large. Against 19 etch rates of Si, Ge and their compounds, each taken as one site's barrier, it's 27 kJ/mol (30%) off, and orders only 16 of 21 clear pairs rightly, so it doesn't predict selectivities. Its 22 activation energies are 30 kJ/mol (51%) too low on average. No molecule tested an oxidation, fluoride's attack on Si, or any bond of Si or Ge but Si–O, and nothing tested HfO₂, ZrO₂, a low-k film or any III–V compound but AlN. For Si–O bonds, ωB97M-V's barriers are 13 kJ/mol (19%) too high on average for four methylsiloxanes with H₃O⁺ and OH⁻, but 30 (30%) too low against six etch rates of silica. Water's own path also runs in such a bath, so a barrier above water's doesn't mean that this etchant slows the step. In our own tests, three new searches in place of the one, with an earlier and less thorough way of following them up, moved 102 barriers by 4 kJ/mol (6%) on average, 13 of them by over 10, and by at most 26. Converging and vibrating the structures again in a triple-zeta basis on every atom moved 21 smaller cases' barriers by 1.2 kJ/mol (1.4%) on average, and by at most 4. The forces leave out the grid's response. Adding it, on a finer grid, moved 34 structures' free energies by 0.3 kJ/mol on average (0.4% of a typical barrier), and by at most 3.", "separate_reactants": {"about": "The zero of every level is the cluster alone at 1 mol/L, and the etchant together with its waters at 1 mol/L, each in the continuum.", "cluster": {"centre": "Si2", "centre's_charge": 1.86, "centre's_neighbours": [{"atoms": "Si2–O5", "group": "O(Si), which leaves", "length_ang": 1.664, "bond_order": 0.64, "charge": -1.04, "hydrogen_bonds_accepted": 0}, {"atoms": "Si2–O1", "group": "O", "length_ang": 1.567, "bond_order": 1.1, "charge": -1.23, "hydrogen_bonds_accepted": 0, "angle_from_the_leaving_atom": 115}, {"atoms": "Si2–O3", "group": "OH", "length_ang": 1.674, "bond_order": 0.67, "charge": -0.94, "hydrogen_bonds_accepted": 0, "angle_from_the_leaving_atom": 100}, {"atoms": "Si2–O4", "group": "OH", "length_ang": 1.671, "bond_order": 0.67, "charge": -0.94, "hydrogen_bonds_accepted": 0, "angle_from_the_leaving_atom": 106}], "highest_filled_eV": -9.71, "lowest_empty_eV": 0.782}, "etchant_with_its_waters": {"molecules": "OH⁻ + 3 H₂O", "highest_filled_eV": -9.85}}, "mechanism": "associative: the centre takes a new group, and the bond breaks afterwards", "lowest_path_found": [{"point": "the reactants' complex", "molecules": "Si₂H₄O₄²⁻ + 4 H₂O", "free_energy_at_25_C_kJ_per_mol": {"ωB97M-V": 0.8, "PBE0-D3(BJ)": -2.2, "r²SCAN-D4": -8.1, "LC-ωPBE-D3(BJ)": 3.9, "CCSD(T)": 3.1, "ωB97M-V in C-PCM": -3.1}, "energy_without_thermal_terms_by_ωB97M-V_kJ_per_mol": -71.4, "centre": "Si2", "centre's_charge": 1.81, "centre's_neighbours": [{"atoms": "Si2–O5", "group": "O(Si), which leaves", "length_ang": 1.69, "bond_order": 0.62, "charge": -1.03, "hydrogen_bonds_accepted": 0}, {"atoms": "Si2–O1", "group": "O", "length_ang": 1.602, "bond_order": 0.9, "charge": -1.11, "hydrogen_bonds_accepted": 2, "angle_from_the_leaving_atom": 109}, {"atoms": "Si2–O3", "group": "OH", "length_ang": 1.687, "bond_order": 0.66, "charge": -0.94, "hydrogen_bonds_accepted": 0, "angle_from_the_leaving_atom": 105}, {"atoms": "Si2–O4", "group": "O", "length_ang": 1.602, "bond_order": 0.91, "charge": -1.11, "hydrogen_bonds_accepted": 2, "angle_from_the_leaving_atom": 108}]}, {"point": "saddle 1", "what": "Between the two ends of its descents, Si2–O9 forms.", "unstable_mode_per_cm": "207i", "that_mode_mostly_changes": ["Si2–O9"], "free_energy_at_25_C_kJ_per_mol": {"ωB97M-V": 53.5, "PBE0-D3(BJ)": 58.9, "r²SCAN-D4": 47.8, "LC-ωPBE-D3(BJ)": 61.0, "CCSD(T)": 61.3, "ωB97M-V in C-PCM": 50.1}, "energy_without_thermal_terms_by_ωB97M-V_kJ_per_mol": -16.6, "centre": "Si2", "centre's_charge": 1.82, "centre's_neighbours": [{"atoms": "Si2–O5", "group": "O(Si), which leaves", "length_ang": 1.721, "bond_order": 0.57, "charge": -1.04, "hydrogen_bonds_accepted": 0}, {"atoms": "Si2–O1", "group": "O", "length_ang": 1.604, "bond_order": 0.9, "charge": -1.08, "hydrogen_bonds_accepted": 2, "angle_from_the_leaving_atom": 102}, {"atoms": "Si2–O3", "group": "OH", "length_ang": 1.681, "bond_order": 0.68, "charge": -0.94, "hydrogen_bonds_accepted": 0, "angle_from_the_leaving_atom": 94}, {"atoms": "Si2–O4", "group": "OH", "length_ang": 1.68, "bond_order": 0.69, "charge": -0.94, "hydrogen_bonds_accepted": 0, "angle_from_the_leaving_atom": 94}, {"atoms": "Si2–O9", "group": "OH", "length_ang": 2.293, "bond_order": 0.25, "charge": -1.01, "hydrogen_bonds_accepted": 1, "angle_from_the_leaving_atom": 169}]}, {"point": "intermediate 1", "what": "an adduct", "molecules": "Si₂H₆O₅²⁻ + 3 H₂O", "free_energy_at_25_C_kJ_per_mol": {"ωB97M-V": 37.9, "PBE0-D3(BJ)": 42.7, "r²SCAN-D4": 33.1, "LC-ωPBE-D3(BJ)": 42.7, "CCSD(T)": 44.4, "ωB97M-V in C-PCM": 32.2}, "energy_without_thermal_terms_by_ωB97M-V_kJ_per_mol": -36.6, "centre": "Si2", "centre's_charge": 1.81, "centre's_neighbours": [{"atoms": "Si2–O5", "group": "O(Si), which leaves", "length_ang": 1.865, "bond_order": 0.46, "charge": -1.06, "hydrogen_bonds_accepted": 0}, {"atoms": "Si2–O1", "group": "O", "length_ang": 1.626, "bond_order": 0.82, "charge": -1.07, "hydrogen_bonds_accepted": 2, "angle_from_the_leaving_atom": 92}, {"atoms": "Si2–O3", "group": "OH", "length_ang": 1.71, "bond_order": 0.65, "charge": -0.94, "hydrogen_bonds_accepted": 0, "angle_from_the_leaving_atom": 88}, {"atoms": "Si2–O4", "group": "OH", "length_ang": 1.797, "bond_order": 0.51, "charge": -0.92, "hydrogen_bonds_accepted": 1, "angle_from_the_leaving_atom": 174}, {"atoms": "Si2–O7", "group": "OH", "length_ang": 1.712, "bond_order": 0.65, "charge": -0.95, "hydrogen_bonds_accepted": 0, "angle_from_the_leaving_atom": 88}], "imaginary_modes_counted_as_real_per_cm": ["36i"]}, {"point": "saddle 2", "what": "Between the two ends of its descents, Si2–O5 breaks.", "unstable_mode_per_cm": "190i", "that_mode_mostly_changes": ["Si2–O5"], "free_energy_at_25_C_kJ_per_mol": {"ωB97M-V": 39.1, "PBE0-D3(BJ)": 43.9, "r²SCAN-D4": 35.9, "LC-ωPBE-D3(BJ)": 45.0, "CCSD(T)": 43.8, "ωB97M-V in C-PCM": 36.8}, "energy_without_thermal_terms_by_ωB97M-V_kJ_per_mol": -27.4, "centre": "Si2", "centre's_charge": 1.83, "centre's_neighbours": [{"atoms": "Si2–O5", "group": "O(Si), which leaves", "length_ang": 2.156, "bond_order": 0.29, "charge": -1.09, "hydrogen_bonds_accepted": 0}, {"atoms": "Si2–O1", "group": "OH", "length_ang": 1.733, "bond_order": 0.6, "charge": -0.97, "hydrogen_bonds_accepted": 0, "angle_from_the_leaving_atom": 167}, {"atoms": "Si2–O3", "group": "OH", "length_ang": 1.685, "bond_order": 0.68, "charge": -0.94, "hydrogen_bonds_accepted": 0, "angle_from_the_leaving_atom": 81}, {"atoms": "Si2–O4", "group": "OH", "length_ang": 1.688, "bond_order": 0.68, "charge": -0.94, "hydrogen_bonds_accepted": 0, "angle_from_the_leaving_atom": 81}, {"atoms": "Si2–O7", "group": "O", "length_ang": 1.616, "bond_order": 0.84, "charge": -1.04, "hydrogen_bonds_accepted": 3, "angle_from_the_leaving_atom": 91}]}, {"point": "the products' complex", "molecules": "SiH₃O₄⁻ + SiH₃O⁻ + 3 H₂O", "free_energy_at_25_C_kJ_per_mol": {"ωB97M-V": -8.2, "PBE0-D3(BJ)": -10.3, "r²SCAN-D4": -18.5, "LC-ωPBE-D3(BJ)": -2.1, "CCSD(T)": -6.4, "ωB97M-V in C-PCM": -17.1}, "energy_without_thermal_terms_by_ωB97M-V_kJ_per_mol": -84.6, "centre": "Si2", "centre's_charge": 1.86, "centre's_neighbours": [{"atoms": "Si2–O5", "group": "O(Si), which leaves", "length_ang": 3.601, "bond_order": 0, "charge": -1.05, "hydrogen_bonds_accepted": 3}, {"atoms": "Si2–O1", "group": "O", "length_ang": 1.584, "bond_order": 0.99, "charge": -1.13, "hydrogen_bonds_accepted": 2}, {"atoms": "Si2–O3", "group": "OH", "length_ang": 1.667, "bond_order": 0.69, "charge": -0.93, "hydrogen_bonds_accepted": 0}, {"atoms": "Si2–O4", "group": "OH", "length_ang": 1.679, "bond_order": 0.65, "charge": -0.92, "hydrogen_bonds_accepted": 1}, {"atoms": "Si2–O7", "group": "OH", "length_ang": 1.646, "bond_order": 0.73, "charge": -0.97, "hydrogen_bonds_accepted": 0}]}], "barrier": {"at_25_C_kJ_per_mol": {"ωB97M-V": 53.5, "PBE0-D3(BJ)": 61.1, "r²SCAN-D4": 55.9, "LC-ωPBE-D3(BJ)": 61.0, "CCSD(T)": 61.3, "ωB97M-V in C-PCM": 53.2}, "range_over_the_methods_kJ_per_mol": 8.1, "that_range_as_percent_of_ωB97M-V's_barrier": 15, "by_ωB97M-V_it_runs": "from the separate reactants to saddle 1", "its_parts_by_ωB97M-V_kJ_per_mol": {"energy_in_a_vacuum": 181.7, "the_continuum": -198.4, "zero_point_energy": 12.8, "thermal_enthalpy": -3.8, "minus_T_times_entropy": 61.1}, "the_same_rise_by_the_structures'_B3LYP-D4_kJ_per_mol": 68.0}, "rates": [{"celsius": 25, "barrier_by_ωB97M-V_kJ_per_mol": 53.5, "log10_of_the_rate_per_second_with_1_mol_per_L_of_etchant": {"ωB97M-V": 3.4, "PBE0-D3(BJ)": 2.1, "r²SCAN-D4": 3.0, "LC-ωPBE-D3(BJ)": 2.1, "CCSD(T)": 2.1, "ωB97M-V in C-PCM": 3.5}, "log10_of_the_dilute_rate_constant_from_the_separate_reactants_by_ωB97M-V_L_per_mol_s": 3.4}, {"celsius": 80, "barrier_by_ωB97M-V_kJ_per_mol": 64.6, "log10_of_the_rate_per_second_with_1_mol_per_L_of_etchant": {"ωB97M-V": 3.3, "PBE0-D3(BJ)": 2.5, "r²SCAN-D4": 4.2, "LC-ωPBE-D3(BJ)": 2.2, "CCSD(T)": 2.2, "ωB97M-V in C-PCM": 3.8}}], "net_reaction": {"about": "That bond's reaction with the neutral reagent, between separate molecules in the continuum with no explicit water, each at 1 mol/L but for water, which is pure. Against eight measured equilibria, ωB97M-V's net reactions are 28 kJ/mol (109%) too favourable for the four in which HF replaces a borate's OH, and 6 (47%) off on average for the rest.", "smiles": "O + [O-][Si](O)(O)O[SiH3] >> O[SiH3] + [O-][Si](O)(O)O", "free_energy_at_25_C_kJ_per_mol": {"ωB97M-V": 6.8, "PBE0-D3(BJ)": 6.9, "r²SCAN-D4": 7.2, "LC-ωPBE-D3(BJ)": 8.0, "CCSD(T)": 8.5, "ωB97M-V in C-PCM": 8.7}, "energy_without_thermal_terms_by_ωB97M-V_kJ_per_mol": 21.6}, "other_saddles_or_held_points": {"about": "These are the structures' own B3LYP-D4 energies, with no thermal terms, above the reactants' complex. None is on the paths above.", "list": [{"between": ["intermediate 1", "an adduct"], "is_a_saddle": true, "energy_kJ_per_mol": 68.0, "changing_bonds_ang": ["O–H 1.15", "O–H 1.28"]}, {"between": ["the reactants' complex", "an adduct"], "is_a_saddle": true, "energy_kJ_per_mol": 79.3, "changing_bonds_ang": ["Si–O 1.96", "O–H 1.11", "O–H 1.33"]}, {"between": ["an adduct", "an adduct"], "is_a_saddle": true, "energy_kJ_per_mol": 80.7, "changing_bonds_ang": ["O–H 1.10", "O–H 1.36"]}, {"between": ["the reactants' complex", "an adduct"], "is_a_saddle": true, "energy_kJ_per_mol": 81.9, "changing_bonds_ang": ["Si–O 2.17"]}]}, "starts_in_the_search": 8579, "doubts": ["With a charge of -2, the continuum's errors are likely to be much larger than usual."], "series": ["Si(OH)₂–OSiH₃, with OH or O⁻ on the centre, in which what changes is the number of O⁻ groups on the centre", "Si(OH)₂(O⁻)–OSiH₃ with each etchant"], "structures_ang": {"the separate cluster": ["O 0.897 0.891 -1.695", "Si 0.567 0.892 -0.163", "O -0.487 2.078 0.370", "O 1.960 1.037 0.749", "O -0.204 -0.472 0.395", "Si -0.911 -1.812 -0.233", "H -0.258 2.983 0.115", "H 1.840 1.101 1.708", "H -2.080 -1.452 -1.077", "H 0.048 -2.587 -1.061", "H -1.371 -2.659 0.894"], "the reactants' complex": ["O -0.718 -0.740 0.714", "Si -0.604 -0.226 -0.799", "O -1.478 -1.310 -1.751", "O 0.864 -0.007 -1.405", "O -1.436 1.238 -0.938", "Si -2.508 2.062 -0.020", "O 1.034 -2.712 1.145", "O 0.465 0.793 2.450", "O 2.518 -1.991 -1.180", "O 2.263 1.469 0.339", "H -1.366 -1.191 -2.705", "H 1.857 -1.222 -1.304", "H -3.713 1.246 0.288", "H -1.906 2.498 1.269", "H -2.936 3.269 -0.770", "H 0.351 -1.989 1.014", "H -0.136 1.537 2.607", "H -0.028 0.199 1.784", "H 1.768 0.934 -0.350", "H 2.344 -2.596 -1.915", "H 1.634 -2.582 0.380", "H 1.732 1.321 1.150"], "saddle 1": ["O -0.236 0.063 0.723", "Si 0.303 1.127 -0.349", "O 0.199 0.776 -1.989", "O 1.479 2.248 0.079", "O -0.975 2.280 -0.382", "Si -2.420 2.235 0.367", "O 1.262 -1.410 2.241", "O -1.379 -2.039 -0.285", "O 2.191 -0.149 -0.598", "O 1.207 -2.466 -1.424", "H 0.887 0.143 -2.240", "H 2.331 1.787 -0.001", "H -3.185 3.442 -0.047", "H -3.229 1.042 -0.003", "H -2.306 2.267 1.851", "H 1.417 -2.218 1.732", "H -0.965 -1.203 0.124", "H -1.578 -2.615 0.467", "H 1.603 -1.585 -1.120", "H 2.406 -0.460 0.293", "H 0.695 -0.826 1.629", "H 0.293 -2.438 -1.070"], "intermediate 1": ["O 0.658 -0.191 0.233", "Si -0.521 -0.502 -0.843", "O -0.322 -1.639 -2.104", "O 0.003 0.798 -1.967", "O -1.213 -1.887 0.196", "Si -0.521 -2.293 1.608", "O -2.055 0.250 -0.733", "O 0.219 3.136 -0.624", "O 0.363 1.765 1.854", "O 2.982 0.605 -0.533", "H -0.593 -2.514 -1.792", "H -0.572 0.870 -2.741", "H 0.876 -2.805 1.512", "H -1.315 -3.434 2.170", "H -0.556 -1.241 2.663", "H -2.636 -0.286 -0.175", "H 0.131 2.300 -1.158", "H 0.249 2.801 0.298", "H -0.493 1.666 2.294", "H 0.442 0.947 1.232", "H 2.834 1.356 -1.124", "H 2.040 0.298 -0.267"], "saddle 2": ["O -0.160 2.485 1.298", "Si -0.731 1.160 0.338", "O -1.921 0.813 1.478", "O -1.132 2.118 -0.993", "O -1.868 -0.282 -0.791", "Si -1.450 -1.791 -1.140", "O 0.590 0.234 0.222", "O 0.909 -1.724 1.932", "O 1.801 0.068 -2.091", "O 2.873 1.182 1.119", "H -2.483 0.119 1.099", "H -1.545 1.538 -1.651", "H -0.275 -1.927 -2.060", "H -1.122 -2.633 0.057", "H -2.566 -2.516 -1.830", "H 1.303 0.120 -1.213", "H 0.757 -0.980 1.266", "H 0.263 -2.400 1.680", "H 0.700 2.811 1.002", "H 1.341 -0.628 -2.582", "H 1.975 0.843 0.804", "H 2.742 1.391 2.055"], "the products' complex": ["O 0.063 -0.588 -2.167", "Si -0.754 0.703 -1.750", "O -1.129 1.708 -3.026", "O -2.251 0.350 -1.075", "O 0.867 0.305 1.441", "Si 1.492 0.971 2.765", "O -0.041 1.659 -0.616", "O -0.754 -2.782 -0.826", "O -1.437 -1.017 1.363", "O 2.241 -0.904 -0.561", "H -0.445 1.801 -3.704", "H -2.785 -0.298 -1.557", "H 2.908 0.551 3.016", "H 1.514 2.469 2.713", "H 0.735 0.617 4.008", "H 0.326 1.180 0.193", "H -0.993 -2.355 0.022", "H -0.448 -2.006 -1.375", "H -1.889 -0.520 0.653", "H -0.560 -0.539 1.458", "H 1.502 -0.816 -1.220", "H 1.840 -0.490 0.247"]}, "run_times": ["search by a learned potential (OrbMol-v2) plus a model of solvation, 3 runs (11 to 22 atoms): 87 to 1,664 s each on 16 vCPUs (AMD EPYC).", "convergence of saddles, with the descents to their ends, by B3LYP-D4 in C-PCM water, in PySCF, 6 runs (22 atoms): 183 to 566 s each on 8 vCPUs (AMD EPYC).", "relaxation of the lowest candidates by B3LYP-D4 in C-PCM water, in PySCF, 3 runs (22 atoms): 266 to 267 s each on 8 vCPUs (AMD EPYC).", "vibrations by B3LYP-D4 in C-PCM water, in PySCF, 5 runs (22 atoms): 386 to 530 s each on 16 vCPUs (AMD EPYC).", "def2-TZVPD single points in PySCF, in four functionals in SMD water, and in ωB97M-V also in C-PCM and a vacuum, 14 runs (3 to 22 atoms): 18 to 791 s each on 4 vCPUs (AMD EPYC, Intel Xeon).", "relaxation of the lowest candidates by B3LYP-D4 in C-PCM water, in PySCF, 5 runs (3 to 11 atoms): 17 to 196 s each on 4 vCPUs (AMD EPYC).", "vibrations by B3LYP-D4 in C-PCM water, in PySCF, 5 runs (3 to 11 atoms): 7 to 204 s each on 4 vCPUs (AMD EPYC).", "search by a learned potential (OrbMol-v2) plus a model of solvation, 3 runs (3 to 8 atoms): 10 to 69 s each on 4 vCPUs (AMD EPYC)."]}